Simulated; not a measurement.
{"title": "Co-reactant's ligand exchange, on α-cristobalite SiO₂(101) with 4.9 single silanols per nm²: first CoCp₂ binds at O–H and loses Cp as CpH; and in this step H₂ replaces the grafted group's Cp with H, releasing CpH", "sort": "co-reactant's ligand exchange", "process": "Steps of this sort occur in a co-reactant's half-cycle of atomic layer deposition. These molecules and this surface are one of many combinations that were calculated for comparison, and need not be a working process.", "equation": "O–Co(C₅H₅)* + H₂ → O–CoH* + CpH", "notation": "A star marks what is bound to the surface. The atoms before a grafted atom count the surface's hydrogens that its ligands have taken, and it may be bonded to more. Cp is cyclopentadienyl.", "surface": "α-cristobalite SiO₂(101) with 4.9 single silanols per nm², carrying the product of O–H* + CoCp₂ → O–Co(C₅H₅)* + CpH. Its Co atom is bonded to one O and one OH of the face's own", "molecules": ["CoCp₂, bis(cyclopentadienyl)cobalt", "H₂, hydrogen", "CpH, cyclopentadiene"], "series": [{"series": "on α-cristobalite SiO₂(101) with 4.9 single silanols per nm²: first M(C₅H₅)₂ binds at O–H and loses Cp as CpH; and in this step H₂ replaces the grafted group's Cp with H, releasing CpH", "what_changes": "the central atom M", "here": "Co"}, {"series": "on α-cristobalite SiO₂(101) with 4.9 single silanols per nm²: first CoL₂ binds at O–H and loses L as HL; and in this step H₂ replaces the grafted group's L with H, releasing HL", "what_changes": "the ligand L", "here": "Cp"}, {"series": "on α-cristobalite SiO₂(101) with 4.9 single silanols per nm²: first CoCp₂ binds at O–H and loses Cp as CpH; and in this step HY replaces the grafted group's Cp with Y, releasing CpH", "what_changes": "the molecule HY", "here": "H₂"}], "method": {"slab": "The slab was cut from the bulk crystal, with two sheets of tetrahedra. Its lowest layers are held at the bulk's places, and their cut bonds are capped with H. Its top was annealed with the learned potential PET-MAD-S 1.6, and r²SCAN+rVV10 then chose among several forms. The cell has r²SCAN+rVV10's own lattice constants. For this record DFT relaxed all but the 40 held atoms of the slab's 122 (CoSi₃₂C₅H₂₀O₆₄), in a periodic cell of 12.86 by 12.86 Å at 99° (1.63 nm²) that is 25 Å high.", "dft": "Plane-wave PAW DFT in our DFT code, with a cutoff of 540 eV (around which the plane waves fade out), the Γ point alone, Gaussian smearing of 0.01 eV and a dipole correction. Each gas is one molecule in a box, at the same cutoff. Structures were converged on r²SCAN+rVV10's own forces, to 0.03 eV/Å unless a doubt says otherwise, by our optimiser, in which a learned potential only chooses the next point. Each energy is then a single point with a search for lower electronic states, magnetic ones included. The values in HSE06-D3(BJ), rev-vdW-DF2, RPBE and ωB97M-V are such single points on r²SCAN+rVV10's structures, and not those methods' own minima or saddles. RPBE has no dispersion term, so can put a state that dispersion binds, as it does a large adsorbed molecule, far too high. The values on a finer k-mesh are single points on the same structures. VASP 6.6.1 repeated r²SCAN+rVV10's single points, with its own PAW datasets and a cutoff of 600 eV.", "search": "Paths were searched with the potential PET-MAD (PET-MAD-S 1.6, learned from r²SCAN without spin), with D3(BJ) added. From 2 choices of reacting atoms it relaxed 196 poses with the bonds half made, tried to climb from 8 of them to saddles, and drove the bonds from 20 other starts, and found 14 paths, repeats included. A second learned potential made 128 further searches for saddles and relaxed 200 poses of the adsorbed gas. The path that is given began as the second potential's proposal. 4 of the lowest paths were then tried in DFT. The record gives one that runs downhill from the gas if there is one, and otherwise the lowest, preferring those without side reactions. Each saddle has a negative curvature in DFT, and was followed down on both sides. A lower path, or another reaction altogether, may exist. Any barrier between the gas and the path's start wasn't searched for in DFT.", "zero_point_terms": "They are harmonic, from the vibrations of 13 atoms at and around the reacting bonds, with all the others held. Each is for r²SCAN+rVV10's own states, and needn't suit a method whose value is between others.", "warnings": "The optimiser's points go through the program's interface for dynamics, which can warn of a trajectory's energy whenever the search jumps to an unrelated structure. A real change of electronic state at a given structure shows against its single point, and is then listed as a doubt."}, "known_errors": ["This sort of step missed our check against measurements. Against 4 measured apparent activation energies, of silanes with silica's OH and of water with Al–CH₃, with zero-point terms added, r²SCAN+rVV10 was off by 0.27 eV on average (31% of their mean size), and too low in 2. On the same structures the error was 0.26 eV (30%) in HSE06-D3(BJ), 0.28 eV (33%) in rev-vdW-DF2, 0.48 eV (56%) in RPBE. Of 5 differences over 0.3 eV between those cases, r²SCAN+rVV10 had the right sign in 3, and was off by 0.45 eV (55%) on average. One reference was measured in supercritical CO₂, and one is our slope through two measured rates. No barrier of a metal precursor, or on a nitride, was checked. As a rough test of energies, one molecule's ligand exchanges in r²SCAN+rVV10 released this share of a whole cycle's measured heat, which includes the film's condensation: 72% for Al₂O₃.", "In 97 random steps of this kind, searched with one potential, a second search with twice the tries found a path more than 0.1 eV lower, or one with no barrier, in 16, where barriers averaged 0.9 eV. Three slower ones hadn't ended, and neither search can find a mechanism that wasn't among its routes.", "On our structures, mostly of non-metals, VASP's single points repeated 133 of r²SCAN+rVV10's barriers to 0.008 eV on average (1% of their mean size), and 159 reaction energies to 0.012 eV (1%). A finer k-mesh moved such values by under 0.01 eV on average (under 1%), and by 0.17 eV at most.", "Energies are electronic ones, extrapolated to no smearing, with no zero-point, thermal or entropy terms and no spin–orbit coupling. They hold for this slab and coverage, and the slab's size wasn't varied for this case."], "doubts": ["Some of these results are doubtful; see the notes after them."], "reacting_bonds": {"site_and_mechanism": "at the grafted Co, with the molecule's hydrogen going straight to the C₅H₅", "bonds_to_form": ["H124–C114", "Co112–H123"], "bonds_to_break": ["H123–H124"], "bonds_free_to_break_or_stay": ["Co112–C113", "Co112–C114", "Co112–C115", "Co112–C116", "Co112–C117"]}, "outcome": "One saddle was found on the path. The path's largest rise is from the path's start to the products apart.", "values": [{"quantity": "barrier", "definition": "The energy of the saddle less that of the path's start. That minimum lies above the reactants apart in HSE06-D3(BJ) and ωB97M-V, so there the rise from the gas is larger.", "eV": {"r²SCAN+rVV10": 0.73, "HSE06-D3(BJ)": 0.88, "rev-vdW-DF2": 0.68, "RPBE": 0.73, "ωB97M-V": 0.96, "r²SCAN+rVV10 on a finer k-mesh": 0.73, "r²SCAN+rVV10 in VASP": 0.72}, "agreement": "The slab's 4 methods with dispersion span 0.28 eV, or 38% of r²SCAN+rVV10's value.", "zero_point_term_to_add_eV": {"r²SCAN+rVV10": -0.05}}, {"quantity": "saddle's energy from the gas", "definition": "The energy of the saddle less that of the reactants apart. It's negative where the saddle lies below the gas's level.", "eV": {"r²SCAN+rVV10": 0.51, "HSE06-D3(BJ)": 1.15, "rev-vdW-DF2": -0.03, "RPBE": 0.39, "ωB97M-V": 1.26, "r²SCAN+rVV10 on a finer k-mesh": 0.51}, "agreement": "The slab's 4 methods with dispersion lie on both sides of zero, and span 1.29 eV, or 253% of r²SCAN+rVV10's value. RPBE, without dispersion, has the same sign as r²SCAN+rVV10.", "zero_point_term_to_add_eV": {"r²SCAN+rVV10": 0.15}}, {"quantity": "reverse barrier", "definition": "The energy of the saddle less that of the path's end.", "eV": {"r²SCAN+rVV10": 0.18, "HSE06-D3(BJ)": 0.3, "rev-vdW-DF2": 0.08, "RPBE": 0.16, "ωB97M-V": 0.35, "r²SCAN+rVV10 on a finer k-mesh": 0.18, "r²SCAN+rVV10 in VASP": 0.17}, "agreement": "The slab's 4 methods with dispersion span 0.27 eV, or 150% of r²SCAN+rVV10's value.", "zero_point_term_to_add_eV": {"r²SCAN+rVV10": -0.09}}, {"quantity": "largest rise", "definition": "Each method's own largest rise from one state to a later one, between the reactants and the products, among the states that it calculated. In r²SCAN+rVV10 it's from the path's start to the products apart.", "eV": {"r²SCAN+rVV10": 1.7, "HSE06-D3(BJ)": 1.31, "rev-vdW-DF2": 2.23, "RPBE": 1.36, "ωB97M-V": 1.33, "r²SCAN+rVV10 on a finer k-mesh": 1.7, "r²SCAN+rVV10 in VASP": 1.73}, "agreement": "The slab's 4 methods with dispersion span 0.92 eV, or 54% of r²SCAN+rVV10's value.", "zero_point_term_to_add_eV": {"r²SCAN+rVV10": -0.06}}, {"quantity": "adsorption energy", "definition": "The energy of the path's start less that of the reactants apart. It's negative where the gas binds, before it reacts. Only places near the reacting sites were searched.", "eV": {"r²SCAN+rVV10": -0.22, "HSE06-D3(BJ)": 0.27, "rev-vdW-DF2": -0.71, "RPBE": -0.33, "ωB97M-V": 0.29, "r²SCAN+rVV10 on a finer k-mesh": -0.22}, "agreement": "The slab's 4 methods with dispersion disagree on the sign, and span 1.00 eV, or 455% of r²SCAN+rVV10's value. RPBE, without dispersion, has the same sign as r²SCAN+rVV10.", "zero_point_term_to_add_eV": {"r²SCAN+rVV10": 0.21}}, {"quantity": "reaction energy", "definition": "The energy of the products apart less that of the reactants apart. It's negative where the step releases energy. The surface after was relaxed from this path's end, and may not be in its lowest form.", "eV": {"r²SCAN+rVV10": 1.48, "HSE06-D3(BJ)": 1.31, "rev-vdW-DF2": 1.52, "RPBE": 1.03, "ωB97M-V": 1.33, "r²SCAN+rVV10 on a finer k-mesh": 1.48}, "agreement": "The slab's 4 methods with dispersion agree on the sign, and span 0.21 eV, or 14% of r²SCAN+rVV10's value. RPBE, without dispersion, has the same sign as r²SCAN+rVV10.", "zero_point_term_to_add_eV": {"r²SCAN+rVV10": 0.15}}, {"quantity": "reaction energy before anything leaves", "definition": "The energy of the path's end less that of the reactants apart.", "eV": {"r²SCAN+rVV10": 0.34, "HSE06-D3(BJ)": 0.85, "rev-vdW-DF2": -0.12, "RPBE": 0.23, "ωB97M-V": 0.9, "r²SCAN+rVV10 on a finer k-mesh": 0.34}, "agreement": "The slab's 4 methods with dispersion disagree on the sign, and span 1.02 eV, or 300% of r²SCAN+rVV10's value. RPBE, without dispersion, has the same sign as r²SCAN+rVV10.", "zero_point_term_to_add_eV": {"r²SCAN+rVV10": 0.25}}, {"quantity": "desorption energy of what leaves", "definition": "The energy of the products apart less that of the path's end. It includes the surface's relaxation afterwards, and no barrier to it was searched for.", "eV": {"r²SCAN+rVV10": 1.15, "HSE06-D3(BJ)": 0.46, "rev-vdW-DF2": 1.64, "RPBE": 0.8, "ωB97M-V": 0.43, "r²SCAN+rVV10 on a finer k-mesh": 1.15, "r²SCAN+rVV10 in VASP": 1.18}, "agreement": "The slab's 4 methods with dispersion agree on the sign, and span 1.21 eV, or 105% of r²SCAN+rVV10's value. RPBE, without dispersion, has the same sign as r²SCAN+rVV10.", "zero_point_term_to_add_eV": {"r²SCAN+rVV10": -0.1}}], "rate_constants": {"about": "log₁₀ of rates in s⁻¹ over one saddle at one site, by harmonic transition-state theory. Each takes its method's energies, and r²SCAN+rVV10's quantum vibrations of the atoms that the zero-point terms cover, with those under 50 cm⁻¹ raised to that. The spread is that of the methods with dispersion. It isn't the whole error, since tunnelling, other paths, anharmonic motion and the other atoms' entropy are left out. None is given where a barrier is too low for the theory, or from a molecule that the method binds by under 3kT. They haven't been checked against measurements, and aren't rates of growth or etching.", "tables": [{"of": "From the gas over the saddle. It's for a free site and an ideal gas at 1 Torr, and holds while adsorbed molecules mostly desorb again. None is given where they would mostly fill the site. The products lie above this saddle, so the whole step can be far slower.", "rates": [{"celsius": 100, "log10_per_second": {"r²SCAN+rVV10": -5.0, "HSE06-D3(BJ)": -13.6, "rev-vdW-DF2": 2.4, "RPBE": -3.4, "ωB97M-V": -15.0}, "spread_in_decades": 17.4}, {"celsius": 200, "log10_per_second": {"r²SCAN+rVV10": -3.3, "HSE06-D3(BJ)": -10.1, "rev-vdW-DF2": 2.5, "RPBE": -2.1, "ωB97M-V": -11.2}, "spread_in_decades": 13.7}, {"celsius": 300, "log10_per_second": {"r²SCAN+rVV10": -2.2, "HSE06-D3(BJ)": -7.9, "rev-vdW-DF2": 2.5, "RPBE": -1.2, "ωB97M-V": -8.8}, "spread_in_decades": 11.3}, {"celsius": 400, "log10_per_second": {"r²SCAN+rVV10": -1.5, "HSE06-D3(BJ)": -6.3, "rev-vdW-DF2": 2.6, "RPBE": -0.6, "ωB97M-V": -7.1}, "spread_in_decades": 9.7}]}, {"of": "From the path's start over the saddle. The molecule can desorb instead, so this doesn't rank gases by how readily they react. The products lie above this saddle, so the whole step can be far slower.", "rates": [{"celsius": 100, "log10_per_second": {"r²SCAN+rVV10": null, "HSE06-D3(BJ)": null, "rev-vdW-DF2": 4.2, "RPBE": 3.6, "ωB97M-V": null}}, {"celsius": 200, "log10_per_second": {"r²SCAN+rVV10": null, "HSE06-D3(BJ)": null, "rev-vdW-DF2": 6.0, "RPBE": null, "ωB97M-V": null}}, {"celsius": 300, "log10_per_second": {"r²SCAN+rVV10": null, "HSE06-D3(BJ)": null, "rev-vdW-DF2": 7.2, "RPBE": null, "ωB97M-V": null}}, {"celsius": 400, "log10_per_second": {"r²SCAN+rVV10": null, "HSE06-D3(BJ)": null, "rev-vdW-DF2": 8.1, "RPBE": null, "ωB97M-V": null}}]}, {"of": "Backwards from the path's end over the saddle. The molecule can desorb instead, so this doesn't rank gases by how readily they react.", "rates": [{"celsius": 100, "log10_per_second": {"r²SCAN+rVV10": 11.5, "HSE06-D3(BJ)": 9.8, "rev-vdW-DF2": null, "RPBE": 11.7, "ωB97M-V": 9.1}}, {"celsius": 200, "log10_per_second": {"r²SCAN+rVV10": 11.8, "HSE06-D3(BJ)": 10.4, "rev-vdW-DF2": null, "RPBE": 11.9, "ωB97M-V": 9.9}}, {"celsius": 300, "log10_per_second": {"r²SCAN+rVV10": 12.0, "HSE06-D3(BJ)": 10.9, "rev-vdW-DF2": null, "RPBE": 12.1, "ωB97M-V": 10.4}}, {"celsius": 400, "log10_per_second": {"r²SCAN+rVV10": 12.1, "HSE06-D3(BJ)": 11.2, "rev-vdW-DF2": null, "RPBE": 12.2, "ωB97M-V": 10.8}}]}]}, "notes": ["A separate search over sites and conformers found no product of this equation alone that lies more than 0.05 eV below this path's.", "HSE06-D3(BJ)'s values are less sure, since the program warned of the surface before the step (dispersion reference change).", "VASP ended with another total moment in the surface before the step, so its values from there aren't repeats of the same electronic state, and are left out."], "states": {"about": "All of these are r²SCAN+rVV10's, unless a key names another method. An atom's number is its place in the cell, and a bonded neighbour is any atom within about 1.3 times the sum of the covalent radii, which at a saddle can be a mere contact. Energies count from the surface before the step, with any arriving gas far away. An imaginary wavenumber is from DFT's curvature along a direction that the optimiser's model gave, so its size is a lower limit. Stiff vibrations are the harmonic ones above 1300 cm⁻¹, of the atoms around the reacting bonds alone. Atoms' moments are Hirshfeld's. A slab's gap and edges are those of the whole thin slab at its k-points, surface states and underside included, so they aren't the material's own. Where a molecule has no bound empty level, its LUMO is a state of its box. The dipole is the whole cell's, and is positive where its positive end is on top.", "in_order": [{"state": "the surface before the step", "is": "a minimum", "lengths_Å": {"Co112–C113": 2.24, "Co112–C114": 2.17, "Co112–C115": 2.14, "Co112–C116": 2.2, "Co112–C117": 2.28}, "bonded_neighbours_Å": {"Co112": "O98 1.88, O104 2.20, C115 2.14, C114 2.17, C116 2.20, C113 2.24, C117 2.28", "C113": "H118 1.08, C117 1.42, C114 1.42, Co112 2.24", "C114": "H119 1.08, C113 1.42, C115 1.43, Co112 2.17", "C115": "H120 1.08, C116 1.42, C114 1.43, Co112 2.14", "C116": "H121 1.08, C117 1.42, C115 1.42, Co112 2.20", "C117": "H122 1.08, C113 1.42, C116 1.42, Co112 2.28"}, "bader_charges_e": {"Co112": 1.15, "C113": -0.12, "C114": -0.15, "C115": -0.15, "C116": -0.13, "C117": -0.1}, "moments_muB": {"cell": 3.0, "Co112": 2.49, "C117": 0.11}, "gap_eV": {"r²SCAN+rVV10": 1.77, "HSE06-D3(BJ)": 3.63}, "band_edges_from_the_vacuum_eV": {"r²SCAN+rVV10": {"highest_filled": -5.09, "lowest_empty": -3.32}, "HSE06-D3(BJ)": {"highest_filled": -5.83, "lowest_empty": -2.2}}, "dipole_e_Å": 0.08}, {"state": "the arriving gas", "is": "a molecule of H₂", "lengths_Å": {"H123–H124": 0.74}, "stiff_vibrations_per_cm": [4432], "bonded_neighbours_Å": {"H123": "H124 0.74", "H124": "H123 0.74"}, "bader_charges_e": {"H123": 0.0, "H124": 0.0}, "homo_lumo_gap_eV": {"r²SCAN+rVV10": 10.91, "HSE06-D3(BJ)": 11.49}}, {"state": "the path's start", "is": "a minimum", "energy_eV": -0.22, "lengths_Å": {"H124–C114": 2.68, "Co112–H123": 1.59, "H123–H124": 0.86, "Co112–C113": 2.1, "Co112–C114": 2.09, "Co112–C115": 2.07, "Co112–C116": 2.1, "Co112–C117": 2.06}, "bonded_neighbours_Å": {"Co112": "H124 1.59, H123 1.59, O98 1.85, C117 2.06, C115 2.07, C114 2.09, C116 2.10, C113 2.10", "C113": "H118 1.08, C114 1.40, C117 1.43, Co112 2.10", "C114": "H119 1.08, C113 1.40, C115 1.44, Co112 2.09", "C115": "H120 1.08, C116 1.41, C114 1.44, Co112 2.07", "C116": "H121 1.08, C115 1.41, C117 1.43, Co112 2.10", "C117": "H122 1.08, C116 1.43, C113 1.43, Co112 2.06", "H123": "H124 0.86, Co112 1.59", "H124": "H123 0.86, Co112 1.59"}, "bader_charges_e": {"Co112": 0.89, "C113": -0.09, "C114": -0.12, "C115": -0.12, "C116": -0.09, "C117": -0.13, "H123": -0.01, "H124": -0.02, "sum over the atoms from the gas": -0.03}, "moments_muB": {"cell": 1.0, "Co112": 0.89}, "gap_eV": {"r²SCAN+rVV10": 2.17, "HSE06-D3(BJ)": 3.67}, "dipole_e_Å": 0.5, "other_bonds_since_the_reactants": "Co112–H124 formed, and O104–Co112 parted"}, {"state": "the saddle", "is": "a saddle", "energy_eV": 0.51, "lengths_Å": {"H124–C114": 1.47, "Co112–H123": 1.46, "H123–H124": 1.98, "Co112–C113": 2.14, "Co112–C114": 2.03, "Co112–C115": 2.04, "Co112–C116": 2.09, "Co112–C117": 2.16}, "angles_deg": {"H123–H124–C114": 113, "Co112–C114–H124": 49, "H124–H123–Co112": 50, "C113–Co112–H123": 151, "C114–Co112–H123": 110, "C115–Co112–H123": 90, "C116–Co112–H123": 109, "C117–Co112–H123": 149}, "imaginary_wavenumber_per_cm": 638, "bonded_neighbours_Å": {"Co112": "H123 1.46, H124 1.54, O98 1.84, C114 2.03, C115 2.04, C116 2.09, C113 2.14, C117 2.16", "C113": "H118 1.08, C117 1.40, C114 1.45, Co112 2.14", "C114": "H119 1.08, C113 1.45, C115 1.47, Co112 2.03", "C115": "H120 1.08, C116 1.40, C114 1.47, Co112 2.04", "C116": "H121 1.08, C115 1.40, C117 1.43, Co112 2.09", "C117": "H122 1.08, C113 1.40, C116 1.43, Co112 2.16", "H123": "Co112 1.46", "H124": "Co112 1.54"}, "bader_charges_e": {"Co112": 0.87, "C113": -0.09, "C114": -0.1, "C115": -0.1, "C116": -0.08, "C117": -0.08, "H123": -0.18, "H124": -0.02}, "moments_muB": {"cell": 1.0, "Co112": 0.92}, "gap_eV": {"r²SCAN+rVV10": 2.25, "HSE06-D3(BJ)": 4.67}, "dipole_e_Å": 0.56, "other_bonds_since_the_reactants": "O104–Co112 parted"}, {"state": "the path's end", "is": "a minimum", "energy_eV": 0.34, "lengths_Å": {"H124–C114": 1.1, "Co112–H123": 1.48, "H123–H124": 3.08, "Co112–C113": 2.2, "Co112–C114": 2.32, "Co112–C115": 1.99, "Co112–C116": 2.02, "Co112–C117": 2.15}, "bonded_neighbours_Å": {"Co112": "H123 1.48, O98 1.86, C115 1.99, C116 2.02, C117 2.15, C113 2.20, C114 2.32", "C113": "H118 1.08, C117 1.38, C114 1.51, Co112 2.20", "C114": "H119 1.10, H124 1.10, C113 1.51, C115 1.51, Co112 2.32", "C115": "H120 1.08, C116 1.40, C114 1.51, Co112 1.99", "C116": "H121 1.08, C115 1.40, C117 1.44, Co112 2.02", "C117": "H122 1.08, C113 1.38, C116 1.44, Co112 2.15", "H123": "Co112 1.48", "H124": "C114 1.10"}, "bader_charges_e": {"Co112": 0.9, "C113": -0.11, "C114": -0.01, "C115": -0.12, "C116": -0.09, "C117": -0.07, "H123": -0.24, "H124": 0.03}, "moments_muB": {"cell": 1.0, "Co112": 1.12}, "gap_eV": {"r²SCAN+rVV10": 1.86, "HSE06-D3(BJ)": 3.83}, "dipole_e_Å": 0.57, "other_bonds_since_the_reactants": "O104–Co112 parted"}, {"state": "the surface after the step", "is": "a minimum", "lengths_Å": {"Co112–H123": 1.58}, "stiff_vibrations_per_cm": [1746], "bonded_neighbours_Å": {"Co112": "H123 1.58, O98 1.87, O105 2.12", "H123": "Co112 1.58"}, "bader_charges_e": {"Co112": 1.14, "H123": -0.44}, "moments_muB": {"cell": 3.0, "Co112": 2.68}, "gap_eV": {"r²SCAN+rVV10": 2.26, "HSE06-D3(BJ)": 4.64}, "band_edges_from_the_vacuum_eV": {"r²SCAN+rVV10": {"highest_filled": -6.05, "lowest_empty": -3.8}, "HSE06-D3(BJ)": {"highest_filled": -7.2, "lowest_empty": -2.56}}, "dipole_e_Å": -0.1, "other_bonds_since_the_reactants": "O105–Co112 formed, and O104–Co112 parted"}, {"state": "the leaving gas", "is": "a molecule of C₅H₆", "lengths_Å": {"H124–C114": 1.1}, "bonded_neighbours_Å": {"C113": "H118 1.08, C117 1.35, C114 1.50", "C114": "H119 1.10, H124 1.10, C113 1.50, C115 1.50", "C115": "H120 1.08, C116 1.35, C114 1.50", "C116": "H121 1.08, C115 1.35, C117 1.46", "C117": "H122 1.08, C113 1.35, C116 1.46", "H124": "C114 1.10"}, "bader_charges_e": {"C113": -0.05, "C114": 0.02, "C115": -0.05, "C116": -0.04, "C117": -0.04, "H124": 0.03}, "homo_lumo_gap_eV": {"r²SCAN+rVV10": 4.15, "HSE06-D3(BJ)": 5.0}}]}, "structures": {"about": "Positions in Å of the reacting groups and the atoms that hold them, with the vacuum along +z. The slab is periodic in its plane, so two bonded atoms may be printed a cell apart. The minima and saddles are r²SCAN+rVV10's.", "the path's start": "O98 1.41 11.41 13.80; Co112 0.81 10.80 15.44; C113 0.86 8.72 15.77; C114 0.82 9.40 17.00; C115 -0.38 10.19 17.03; C116 -1.09 9.99 15.82; C117 -0.30 9.12 15.02; H118 1.65 8.07 15.41; H119 1.57 9.35 17.78; H120 -0.68 10.84 17.84; H121 -2.03 10.43 15.53; H122 -0.55 8.78 14.02; H123 1.06 12.19 16.15; H124 1.81 11.76 16.21", "the saddle": "O98 1.43 11.40 13.79; Co112 0.68 10.83 15.37; C113 0.71 8.71 15.64; C114 0.85 9.47 16.87; C115 -0.40 10.23 17.00; C116 -1.18 9.99 15.86; C117 -0.50 9.05 15.03; H118 1.46 8.04 15.23; H119 1.50 9.21 17.69; H120 -0.63 10.91 17.81; H121 -2.14 10.44 15.64; H122 -0.85 8.69 14.07; H123 0.75 12.19 15.91; H124 1.74 10.55 16.45", "the path's end": "O98 1.41 11.38 13.81; Co112 0.25 10.93 15.19; C113 0.63 8.80 15.57; C114 0.78 9.47 16.91; C115 -0.47 10.33 16.95; C116 -1.34 9.93 15.92; C117 -0.65 8.98 15.08; H118 1.40 8.20 15.10; H119 0.83 8.75 17.74; H120 -0.72 11.00 17.75; H121 -2.35 10.27 15.76; H122 -1.05 8.56 14.17; H123 0.15 12.35 15.62; H124 1.70 10.06 17.00"}, "notes_on_the_results": {"doubts": ["The total spin changes between the reactants apart and the path's start. The crossing between the spin states wasn't calculated, and may lie higher or slow the step.", "The total spin changes between the path's end and the products apart. The crossing between the spin states wasn't calculated, and may lie higher or slow the step."]}, "run_times": ["search for the lowest product with the learned potential PET-MAD and D3(BJ), 2 runs (124 to 133 atoms): 274 to 395 s each on 16 vCPUs (Intel Xeon).", "first guesses at the step's saddles with the learned potential PET-MAD and D3(BJ), 2 runs (124 to 133 atoms): 310 to 432 s each on 16 vCPUs (AMD EPYC, Intel Xeon).", "relaxations with a learned potential, and not DFT, 3 runs (113 to 124 atoms): 13 to 37 s each on one shared H100.", "checks of the proposed structures with the learned potential PET-MAD and D3(BJ), 3 runs (124 to 133 atoms): 76 to 763 s each on 8 vCPUs (AMD EPYC).", "r²SCAN+rVV10 relaxation in our DFT code, with the learned potential PET-MAD choosing the steps, 17 runs (112 to 124 atoms): 32 to 3,697 s each on 16 vCPUs (AMD EPYC, Intel Xeon).", "r²SCAN+rVV10 single point in our DFT code, with a search for lower electronic states, 21 runs (112 to 124 atoms): 43 to 1,273 s each on 16 vCPUs (AMD EPYC, AMD EPYC 9755, Intel Xeon).", "r²SCAN+rVV10 relaxation of a molecule in our DFT code, with the learned potential PET-MAD choosing the steps (21 atoms): 61 s on 16 vCPUs (AMD EPYC).", "r²SCAN+rVV10 single point of a molecule in our DFT code, with a search for lower electronic states (21 atoms): 43 s on 16 vCPUs (Intel Xeon).", "search for the step's paths with the learned potential PET-MAD and D3(BJ) (124 atoms): 5,800 s on 16 vCPUs (AMD EPYC).", "searches for saddles and their ends with a learned potential, and not DFT, 3 runs (124 atoms): 11 to 608 s each on one shared H100.", "r²SCAN+rVV10 relaxation of a molecule in our DFT code, with the learned potential PET-MAD choosing the steps, 3 runs (2 to 11 atoms): 12 to 34 s each on 8 vCPUs (AMD EPYC, Intel Xeon).", "r²SCAN+rVV10 single point of a molecule in our DFT code, with a search for lower electronic states, 5 runs (2 to 11 atoms): 14 to 80 s each on 8 vCPUs (AMD EPYC, AMD EPYC 9755, Intel Xeon).", "r²SCAN+rVV10 search for saddles and their ends in our DFT code, with the learned potential PET-MAD choosing the steps (124 atoms): 6,607 s on 16 vCPUs (Intel Xeon).", "rev-vdW-DF2 single point of a molecule in our DFT code, with a search for lower electronic states, 2 runs (2 to 11 atoms): 13 to 53 s each on 8 vCPUs (AMD EPYC, AMD EPYC 9755).", "RPBE single point of a molecule in our DFT code, with a search for lower electronic states, 2 runs (2 to 11 atoms): 9 to 40 s each on 8 vCPUs (AMD EPYC, Intel Xeon).", "HSE06-D3(BJ) single point of a molecule in our DFT code, with a search for lower electronic states, 2 runs (2 to 11 atoms): 14 to 43 s each on 8 vCPUs (AMD EPYC, AMD EPYC 9755).", "ωB97M-V single point of a molecule in our DFT code, with a search for lower electronic states, 2 runs (2 to 11 atoms): 34 to 175 s each on 8 vCPUs (AMD EPYC, AMD EPYC 9755).", "rev-vdW-DF2 single point in our DFT code, with a search for lower electronic states (122 atoms): 244 s on 16 vCPUs (Intel Xeon).", "RPBE single point in our DFT code, with a search for lower electronic states (122 atoms): 110 s on 16 vCPUs (Intel Xeon).", "HSE06-D3(BJ) single point in our DFT code, with a search for lower electronic states (122 atoms): 27 s on one H100.", "ωB97M-V single point in our DFT code, with a search for lower electronic states (122 atoms): 59 s on one H100.", "rev-vdW-DF2 single points on 4 structures in our DFT code, with a search for lower electronic states (124 atoms): 380 s on 16 vCPUs (AMD EPYC).", "RPBE single points on 4 structures in our DFT code, with a search for lower electronic states (124 atoms): 686 s on 16 vCPUs (Intel Xeon).", "HSE06-D3(BJ) single points on 4 structures in our DFT code, with a search for lower electronic states (124 atoms): 78 s on one H100.", "ωB97M-V single points on 4 structures in our DFT code, with a search for lower electronic states (124 atoms): 182 s on one H100.", "r²SCAN+rVV10 single points on 4 structures in our DFT code, with a search for lower electronic states (124 atoms): 916 s on 16 vCPUs (Intel Xeon).", "r²SCAN+rVV10 force constants by finite differences in our DFT code, 5 runs (113 to 124 atoms): 438 to 3,638 s each on 16 vCPUs (AMD EPYC, Intel Xeon).", "r²SCAN+rVV10 force constants by finite differences in our DFT code, 2 runs (2 to 11 atoms): 28 to 639 s each on 8 vCPUs (AMD EPYC, AMD EPYC 9755)."]}